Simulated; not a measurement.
{"formula": "K2SiO3", "space_group": "P2_1/c", "property": "relaxed structure and ground state", "method": {"name": "B3LYP", "program": "dft", "in_general": "The crystal is relaxed with density functional theory in a plane-wave PAW code, using B3LYP, a hybrid functional that was fitted to molecules, with a fifth of exact exchange, with spin. DFT starts from a learned potential's guess (PET-MAD or PET-OMat) where that lies near the starting structure, and from the starting structure too where the guess goes far. A few collinear magnetic orders are tried wherever a moment survives, and the relaxation keeps the starting symmetry unless such an order lowers it. All this is at 0 K, for perfectly ordered crystals, without zero-point energy, spin–orbit coupling, a Hubbard U or long-range dispersion forces. Here r²SCAN relaxes each crystal first and searches its magnetic orders. B3LYP then relaxes it again on a coarser k-mesh, and its energy is corrected to the usual mesh by the change that r²SCAN shows between the two. In HSE06, where we tested it, that leaves an error of about 2 meV per atom in an insulator, and up to 20 in a metal. Where both functionals give a crystal no moments and a gap of over 0.15 eV, and r²SCAN shows that the coarser mesh displaces its structure, that is corrected in the same way."}, "structure": {"cell": {"a": 6.305, "b": 13.374, "c": 15.941, "beta": 108.51}, "sites": [["K", "4e", -0.0047, 0.0952, 0.4182], ["K", "4e", 0.0827, 0.1368, 0.8653], ["K", "4e", 0.1303, 0.6734, 0.2978], ["K", "4e", 0.2768, 0.5822, 0.5239], ["K", "4e", 0.3664, 0.5175, 0.7888], ["K", "4e", 0.459, 0.675, 0.9839], ["Si", "4e", 0.1506, 0.1448, 0.643], ["Si", "4e", 0.2738, 0.1372, 0.1135], ["Si", "4e", 0.4529, 0.2321, 0.2968], ["O", "4e", 0.0847, 0.6148, 0.8458], ["O", "4e", 0.1121, 0.0463, 0.1196], ["O", "4e", 0.1189, 0.2587, 0.5959], ["O", "4e", 0.2977, 0.7469, 0.64], ["O", "4e", 0.2529, 0.0701, 0.5873], ["O", "4e", 0.2826, 0.1841, 0.3426], ["O", "4e", 0.3394, 0.1623, 0.7441], ["O", "4e", 0.4032, 0.126, 0.0423], ["O", "4e", 0.4641, 0.1567, 0.2136]], "relaxed_in": "B3LYP", "starting_structure": "a measured one from the Crystallography Open Database", "before_relaxation": {"space_group": "P2_1/c", "cell": {"a": 6.27, "b": 12.808, "c": 15.788, "beta": 107.47}, "sites": [["K", "4e", 0.0203, 0.1136, 0.4194], ["K", "4e", 0.1092, 0.1185, 0.8619], ["K", "4e", 0.1189, 0.6938, 0.3005], ["K", "4e", 0.2738, 0.5856, 0.5283], ["K", "4e", 0.3442, 0.5062, 0.7802], ["K", "4e", 0.4253, 0.645, 0.9961], ["Si", "4e", 0.1718, 0.1206, 0.6372], ["Si", "4e", 0.2729, 0.1506, 0.1034], ["Si", "4e", 0.467, 0.245, 0.2875], ["O", "4e", 0.0604, 0.5869, 0.8501], ["O", "4e", 0.1018, 0.0627, 0.1131], ["O", "4e", 0.1327, 0.2363, 0.5846], ["O", "4e", 0.28, 0.7324, 0.655], ["O", "4e", 0.2825, 0.0426, 0.5838], ["O", "4e", 0.3049, 0.1966, 0.3375], ["O", "4e", 0.3492, 0.1441, 0.7373], ["O", "4e", 0.3991, 0.1306, 0.0325], ["O", "4e", 0.4681, 0.1689, 0.2026]]}}, "values": {"volume_Å3_per_atom": 17.7, "density_g_per_cm3": 2.41, "formation_energy_eV_per_atom": -2.523, "band_gap_eV": 5.56, "least_direct_gap_eV": 5.56, "magnetic_order": "none"}, "measured": ["Measured at an unlisted temperature: a = 6.270 Å, b = 12.808 Å, c = 15.788 Å and β = 107.47° (Revue de Chimie Minerale 18, 593, 1981; COD 1530995). The relaxed volume is 5.4% larger. In the measured cell, the relaxed fractional coordinates put the farthest atom 0.50 Å from its measured place. One K atom's 2 nearest Si in the measured crystal lie at a mean of 3.27 Å, and in the relaxed one the same atoms lie at a mean of 3.43 Å. Either the calculation or the measurement may be at fault, since published coordinates are often much less sure than the cell."], "notes_on_the_results": {"notes": ["Relaxed K₂SiO₃: space group P2_1/c, 72 atoms in the primitive cell, 17.70 Å³ per atom, 2.41 g/cm³", "Neighbours: K1 has 6 O (4 at 2.69 to 2.76 and 2 at 3.15 to 3.47 Å), 2 Si at 3.40 and 3.47 Å and 2 K at 3.44 and 3.46 Å [2 more O at 3.95 to 3.96 Å]. K2 has 6 O at 2.78 to 3.20 Å. K3 has 7 O at 2.63 to 3.29 Å [1 more O at 3.58 Å]. K4 has 6 O (5 at 2.62 to 2.89 and 1 at 3.37 Å), 1 Si at 3.27 Å and 1 K at 3.37 Å [1 more O at 3.87 Å]. K5 has 6 O at 2.59 to 2.93 Å. K6 has 5 O at 2.73 to 3.15 Å [1 more O at 3.48 Å]. Si1, Si2 and Si3 have 4 O at 1.60 to 1.69 Å [SiO₄ tetrahedron, angles 103 to 117°]. O1, O4 and O6 have 1 Si at 1.60 to 1.61 Å and 5 K at 2.59 to 3.20 Å. O2 has 1 Si at 1.61 Å and 5 K at 2.71 to 2.87 Å. O3 has 2 Si at 1.67 and 1.68 Å (134° apart) and 4 K (1 at 2.80 and 3 at 3.37 to 3.48 Å). O5 has 1 Si at 1.60 Å and 4 K (1 at 2.67, 2 at 2.69 and 1 at 2.80 Å). O7 and O9 have 2 Si at 1.68 to 1.69 Å (130 to 131° apart) and 2 K at 2.63 to 2.91 Å. O8 has 1 Si at 1.60 Å and 5 K (4 at 2.62 to 2.91 and 1 at 3.29 Å). The shortest Si–Si distance is 3.05 Å.", "Formation energy: −2.523 eV per atom, from bcc K (space group Im-3m), Si (space group Fd-3m) and O₂ molecules.", "Magnetism: no moments.", "r²SCAN had relaxed the crystal to 16.69 Å³ per atom.", "Band gap (B3LYP): 5.56 eV, direct, at Γ. The valence bands are as high at the zone-boundary point k = (0, 0.5, 0), to within 0.01 eV. On this structure r²SCAN's gap is 4.26 eV, and direct. Here k is in the reciprocal axes of the conventional cell."]}, "run_times": {"this_calculation": ["The learned potential PET-MAD, first guess at the structure, which DFT may not use (72 atoms): 20 s on 4 vCPUs (AMD EPYC).", "r²SCAN single point, 3 runs (72 atoms): from 56 s (45 k-points) to 68 s (8 k-points, spin-polarised) on 16 vCPUs, summing to 3.1 min.", "r²SCAN single point (72 atoms, 4 k-points): 19 s on 4 vCPUs (AMD EPYC).", "r²SCAN relaxation (72 atoms, 8 k-points, 5 steps): 34 s on 16 vCPUs (Intel Xeon).", "B3LYP relaxation (72 atoms, 4 k-points, 11 steps): 3.5 min on 32 vCPUs (Intel Xeon).", "r²SCAN single point with band energies, 2 runs (72 atoms, 8 k-points): 27 s (bands at 10 k-points) and 58 s (bands at 28 k-points) on 16 vCPUs (AMD EPYC).", "B3LYP single point with band energies (72 atoms, 4 k-points, bands at 1 k-point): 78 s on 32 vCPUs (AMD EPYC).", "Together these used 4.0 vCPU-hours."]}}